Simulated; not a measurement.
{"formula": "HfTaMn", "space_group": "I4mm", "property": "optical response and colour of a metal", "method": {"name": "r²SCAN", "program": "dft", "known_error": "In our tests on 21 metals, its reflectance near 633 nm missed the measured one by 4 percentage points in the median, but by 19 to 28 in copper, TiN and AuAl₂, and in an earlier test by 38 in VN."}, "notes": ["The spectrum is that of independent particles, without local fields or spin–orbit coupling. The free electrons' damping isn't calculated, but taken as 0.1 eV. The transitions between bands are smeared by 0.1 eV, and their lifetimes, which would smooth peaks and dips, are left out.", "A reflectance is a flat surface's at normal incidence, and the colour is that of its mirror reflection in daylight. They and ε are means over polarisations. The film is free-standing and has that mean ε, and the sunlight is AM1.5G. The sphere is far smaller than the wavelength, and a value for a range is a mean over photon energy.", "The lowest plasmon is taken as the first energy at which ε₁ rises through zero with an ε₂ under 2, or under 5 if that zero is sharp. The strongest peak of energy loss can lie far higher. Over 8 eV ε₁ often grazes zero, so the plasmon can be many eV wide, and another zero could have counted. Its energy hasn't been tested against measurement."], "values": {"unscreened_plasma_energy_of_free_electrons_eV": 4.77, "least_unscreened_plasma_energy_over_polarisations_eV": 3.85, "polarisation_of_plasmon_and_onset": "across c", "lowest_plasmon_eV": 20.52, "interband_onset_eV": null, "reflectance_percent": {"450 nm": 61, "550 nm": 53, "633 nm": 56, "650 nm": 56}, "permittivity_at_633_nm": {"ε1": 8.5, "ε2": 28}, "interband_ε2": {"0.5 eV": 53, "0.75 eV": 34, "1 eV": 16, "1.25 eV": 15, "1.5 eV": 21, "2 eV": 27, "3 eV": 25, "5 eV": 10}, "colour_CIELAB": {"L*": 78, "a*": 4, "b*": -5, "C*": 7}, "sunlight_absorbed_by_an_opaque_piece_percent": 43, "daylight_through_a_10_nm_film_percent": 16, "width_of_hyperbolic_range_eV": 0.0, "absorption_of_a_small_sphere_in_water_um2_per_um3": {"400 to 700 nm": 8.4, "700 to 1350 nm": 4.9}, "mean_interband_ε2_from_800_to_2500_nm": 25}, "structure": {"cell": {"a": 3.13, "c": 10.086}, "sites": [["Hf", "2a", 0, 0, 0], ["Ta", "2a", 0, 0, 0.3017], ["Mn", "2a", 0, 0, 0.6635]], "relaxed_in": "r²SCAN", "starting_structure": "a calculated one from the Alexandria database"}, "ground_state": {"method": "r²SCAN", "program": "dft", "energy_above_hull_meV_per_atom": 112, "magnetic_order": "none"}, "notes_on_the_results": {"notes": ["The free electrons' plasma energy is 4.77 eV (5.2 across c and 3.8 along c). The plasmon is given for light polarised across c, where the crystal conducts best. That polarisation's ε₁ first rises through zero at 1.10 eV, but with an ε₂ of 13 that is too damped to count as a plasmon. The lowest zero that is sharp, or has little loss, is the plasmon at 20.52 eV.", "Up to 8 eV, the mean ε₂ of the transitions between bands has a local peak of 33 at 2.7 eV. For light polarised across c, the ε₂ of the transitions between bands is already over 1 at 0.3 eV, the lowest energy that is looked at, so no onset is given. A clear window, in which it stays under 1 just above the plasmon, is looked for only where the plasmon lies under 5 eV.", "Between 0.5 and 5 eV, a small sphere of it in water absorbs with its most prominent peak at 1.09 eV, where its cross-section for each volume is 7.9 μm² per μm³ and ε is −1.3 + 13i for the polarisation that absorbs most. By 5 eV that cross-section has risen further, to 55. The sphere's plasmon needs ε₁ near −3.5 and a small ε₂.", "The remaining notes are on the crystal's structure and ground state.", "Another structure of this formula, one from Alexandria in space group Imma, lies 74 meV per atom below the crystal."]}, "run_times": {"this_property": ["r²SCAN single point with independent-particle optics (3 atoms, 1,200 k-points, 300-point k-mesh for the optics, 59 bands, k·p interpolation between the k-points): 34 s on 4 vCPUs (Intel Xeon)."]}}